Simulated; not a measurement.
{"what": "The passage of one Na atom through graphene with a divacancy whose 4 rim atoms are replaced by N and O in turn.", "series": ["Metals through graphene with a divacancy whose 4 rim atoms are replaced by N and O in turn (the metal changes)", "Na through openings in graphene (the opening changes)"], "method": "Plane-wave PAW DFT in our DFT code, with a smooth cutoff about 540 eV, Gaussian smearing of 0.05 eV, a dipole correction and a search for lower electronic states at each minimum and top. Structures, and every value that names no other method, are from r²SCAN+rVV10 on a shifted 2×2 k-mesh, at its own lattice constant. The values of HSE06+rVV10, rev-vdW-DF2, RPBE are single points at those structures, and not their own minima or saddles. HSE06's rVV10 has our DFT code's own fitted damping. RPBE has no dispersion. Each value under energies includes the change that r²SCAN+rVV10 gave on a shifted 4×4 k-mesh. The periodic cell is neutral, with one guest, and the sheet free-standing, with no substrate, metal film or field. Energies are static, with no zero-point or thermal terms, and with collinear spin and no spin–orbit coupling.", "search": "The learned potential PET-MAD-S 1.6 proposed the structures: it dropped the atom on up to ten spots of each face (or of one, where they're alike) and put it at 16 random places in the sheet, all within 2.5 Å of the defect's middle, and relaxed 6 ways through, of which 1 had its minima relaxed in DFT. The minima and tops given here were then relaxed in r²SCAN+rVV10, with every atom free and the cell fixed, the tops by a climbing elastic band. The atom was also dropped into the widest channel in r²SCAN+rVV10 itself. The path is the lowest over all those hops, which may be joined through copies by symmetry. Hops that looked far lower than the highest weren't climbed. No path was tried on which the atom stays behind in place of one of the sheet's, so a lower route may exist.", "lab_check": "The barriers are unchecked, as we found no measured one for a metal's passage through a known opening. Against related measurements, mostly on supported sheets or bulk crystals, r²SCAN+rVV10 missed two of our marks. Taking a top under the free atom's energy plus 0.3 eV as passable, it gave 4 of 5 reported outcomes (3 of them inferred with DFT's help), but not the only one that was blocked, Au at bilayer silica. For K on graphene it gave a binding 46% (0.46 eV) stronger, and a height just over 7% lower, than those on graphite, against marks of 25% and 7%. It met our marks on 6 bond lengths in graphene's holes (1.2% off on average; 4 are EXAFS fits of N-doped carbon powders) and on adatoms' sites and magnetism (5 of 6 right, but not Co's site).", "known_errors": "The search can miss a lower path or minimum. A second one, with other random starts and twice the effort, moved 5 of 58 random cases' barriers by over 0.1 eV: one down by 0.4 eV (53%), and four up by 8 to 14%. Another learned potential led DFT to a barrier over 0.1 eV lower in 2 of 27 (by 4 to 5%), and to such a deeper minimum in 1 of 28 (by 7% of its binding). Cells about twice as large moved 10 barriers by 0.05 eV on average (1.5% of their mean, but 45% of the smallest), and their binding energies by up to 7%, though the cases that depend most on the k-mesh weren't among them. In 4 cases VASP, on the same structures, differed by up to 0.02 eV in the barrier (at most 8%) and up to 0.13 eV in the binding energy (29% of that one).", "definitions": "A minimum counts if the guest has pulled none of the sheet's atoms from its place and lies within 3.3 Å of the defect's axis, or else only where no other was found. A landing is the lowest such one that an atom dropped from that side relaxed into, which can lie within the sheet, or at which the proposed paths stopped at over 0.5 Å from the middle on that side, if the way from there has the same top. A barrier is the path's top over that landing, so it leaves out the energy to get away again afterwards. The binding energy is the free atom's and the empty sheet's, less that of the deepest minimum that counts, which needn't lie on the path. A height is over the sheet's middle plane, as that lies about the atom. The solid metal is bcc Na.", "empty_sheet": {"cell": "C66O2N2", "unstrained_lattice_constant_A": 2.455, "faces_are_alike": true, "widest_straight_channel_radius_to_the_nuclei_A": 1.89, "buckling_A": 0.01, "cell_moment_muB": {"r²SCAN+rVV10": 0.0, "HSE06+rVV10": 0.0, "rev-vdW-DF2": 0.0, "RPBE": 0.0}, "work_function_of_the_upper_face_eV": 4.34, "about": "This is the lowest form that was found from starts near the plain cut. One whose atoms have hopped to other sites could be lower.", "largest_move_as_the_opening_relaxed_A": 0.11}, "free_atom_moment_muB": {"r²SCAN+rVV10": 1.0, "HSE06+rVV10": 1.0, "rev-vdW-DF2": 1.0, "RPBE": 1.0}, "outcome": "In r²SCAN+rVV10 the opening holds the atom 1.8 eV more tightly than the perfect sheet does, so getting away costs more than passing.", "energies": {"barrier_from_above_eV": {"r²SCAN+rVV10": 1.08, "HSE06+rVV10": 1.04, "rev-vdW-DF2": 1.12, "RPBE": 1.27}, "binding_energy_eV": {"r²SCAN+rVV10": 2.73, "HSE06+rVV10": 2.63, "rev-vdW-DF2": 2.44, "RPBE": 2.03}, "top_over_the_free_atom_eV": {"r²SCAN+rVV10": -1.65, "HSE06+rVV10": -1.59, "rev-vdW-DF2": -1.32, "RPBE": -0.77}, "deepest_minimum_over_the_solid_metal_eV": {"r²SCAN+rVV10": -1.6}, "top_over_the_solid_metal_eV": {"r²SCAN+rVV10": -0.52}, "deepest_minimum_over_an_adatom_on_the_perfect_sheet_eV": {"r²SCAN+rVV10": -1.81, "HSE06+rVV10": -1.83, "rev-vdW-DF2": -1.73, "RPBE": -1.59}, "top_over_an_adatom_on_the_perfect_sheet_eV": {"r²SCAN+rVV10": -0.72, "HSE06+rVV10": -0.79, "rev-vdW-DF2": -0.61, "RPBE": -0.33}}, "agreement": {"barrier_from_above": "The 4 functionals span 0.23 eV (21% of r²SCAN+rVV10's value), and agree on the sign.", "binding_energy": "The 4 functionals span 0.70 eV (26% of r²SCAN+rVV10's value), and agree on the sign.", "top_over_the_free_atom": "The 4 functionals span 0.88 eV (53% of r²SCAN+rVV10's value), and agree on the sign."}, "rates": {"about": "log₁₀ of the passages a second of an atom at the upper landing, by Arrhenius's law with an assumed, and not calculated, attempt frequency of 10¹³ per second. It leaves out getting away on the far side, and the atom's leaving by easier ways.", "at_100_C": {"r²SCAN+rVV10": -1.6, "HSE06+rVV10": -1.0, "rev-vdW-DF2": -2.1, "RPBE": -4.2, "spread_in_decades": 3.1}, "at_400_C": {"r²SCAN+rVV10": 4.9, "HSE06+rVV10": 5.2, "rev-vdW-DF2": 4.6, "RPBE": 3.5, "spread_in_decades": 1.7}}, "landing_from_above": {"height_A": 1.28, "nearest_neighbours_A": {"N": [2.26, 2.26], "O": [2.28, 2.28]}, "guest_hirshfeld_moment_muB": 0.0, "guest_bader_charge_e": 0.9, "largest_move_of_a_sheet_atom_A": 0.15, "cell_moment_muB": {"r²SCAN+rVV10": 0.0, "HSE06+rVV10": 0.0, "rev-vdW-DF2": 0.0, "RPBE": 0.0}, "work_function_of_the_upper_face_eV": 3.26}, "top_of_the_path": {"height_A": -0.0, "nearest_neighbours_A": {"N": [2.01, 2.01], "O": [2.03, 2.03], "C": [2.61, 2.61]}, "guest_hirshfeld_moment_muB": 0.0, "guest_bader_charge_e": 0.86, "largest_move_of_a_sheet_atom_A": 0.39, "cell_moment_muB": {"r²SCAN+rVV10": 0.0, "HSE06+rVV10": 0.0, "rev-vdW-DF2": 0.0, "RPBE": 0.0}, "work_function_of_the_upper_face_eV": 3.74, "energy_of_bending_the_sheet_alone_eV": 0.59}, "path": {"about": "From above to below, in r²SCAN+rVV10, without the finer mesh. Energies count from the landing from above, and the images' include the smearing's entropy.", "steps": [{"minimum_eV": 0.0, "height_A": 1.28, "nearest_neighbours_A": {"N": [2.26, 2.26], "O": [2.28, 2.28]}}, {"hop": "climbed", "top_eV": 1.08, "images_height_A": [1.28, 1.17, -0.0, -1.14, -1.28], "images_eV": [0.0, 0.1, 1.08, 0.12, 0.0], "images_cell_moment_muB": [0, 0, 0, 0, 0]}, {"minimum_eV": 0.0, "height_A": -1.28, "nearest_neighbours_A": {"N": [2.26, 2.26], "O": [2.28, 2.28]}}], "crosses_this_far_from_the_axis_A": 0.0}, "structures": {"about": "Cartesian positions in Å, from r²SCAN+rVV10, of the guest and of 24 of the sheet's atoms about its way.", "cell": [[14.728, 0.0, 0.0], [-7.364, 12.755, 0.0], [0.0, 0.0, 14.0]], "empty": ["C -1.78 2.49 0.00", "O -0.57 1.84 0.00", "C -1.82 3.90 0.00", "C 1.82 -3.90 0.00", "O 0.57 -1.84 0.00", "C 1.78 -2.49 0.00", "N 1.84 0.41 0.00", "C 2.99 -0.27 0.00", "C 0.62 2.51 0.00", "C 1.84 1.75 0.00", "C 0.63 3.90 0.00", "C 2.97 -1.73 0.00", "C 4.28 0.38 0.00", "C 3.06 2.50 0.00", "C 4.29 1.79 0.00", "C -4.28 -0.38 0.00", "C -4.29 -1.79 0.00", "C -3.06 -2.50 0.00", "C -2.99 0.27 0.00", "N -1.84 -0.41 0.00", "C -2.97 1.73 0.00", "C -0.63 -3.90 0.00", "C -1.84 -1.75 0.00", "C -0.62 -2.51 0.00"], "landing_from_above": ["Na 0.00 0.00 1.35", "C -1.79 2.50 0.08", "O -0.57 1.85 0.14", "C -1.82 3.90 0.05", "C 1.82 -3.90 0.05", "O 0.57 -1.85 0.14", "C 1.79 -2.50 0.09", "N 1.85 0.42 0.12", "C 3.00 -0.27 0.06", "C 0.64 2.53 0.04", "C 1.85 1.78 0.03", "C 0.63 3.92 -0.01", "C 2.98 -1.73 0.08", "C 4.28 0.38 -0.01", "C 3.07 2.51 -0.05", "C 4.30 1.79 -0.05", "C -4.28 -0.38 0.00", "C -4.30 -1.79 -0.03", "C -3.07 -2.51 -0.03", "C -3.00 0.27 0.07", "N -1.85 -0.42 0.13", "C -2.98 1.73 0.08", "C -0.63 -3.92 -0.01", "C -1.85 -1.78 0.04", "C -0.64 -2.53 0.04"], "top_of_the_path": ["Na 0.00 0.00 0.00", "C -1.81 2.51 -0.15", "O -0.59 1.90 -0.38", "C -1.83 3.91 -0.13", "C 1.83 -3.91 0.13", "O 0.59 -1.90 0.38", "C 1.81 -2.51 0.14", "N 1.94 0.43 -0.32", "C 3.05 -0.28 -0.15", "C 0.65 2.54 -0.30", "C 1.88 1.79 -0.29", "C 0.64 3.93 -0.21", "C 2.99 -1.73 -0.01", "C 4.31 0.38 -0.10", "C 3.09 2.52 -0.18", "C 4.31 1.79 -0.12", "C -4.31 -0.38 0.10", "C -4.31 -1.79 0.12", "C -3.09 -2.52 0.18", "C -3.05 0.28 0.15", "N -1.94 -0.43 0.32", "C -2.99 1.73 0.01", "C -0.64 -3.93 0.22", "C -1.88 -1.79 0.29", "C -0.65 -2.54 0.30"]}, "run_times": ["relaxation with r²SCAN+rVV10 in our DFT code (2 atoms): 4 s on 8 vCPUs (AMD EPYC).", "starting structures, relaxed by the learned potential PET-MAD-S 1.6 (70 atoms): 54 s on 4 vCPUs (AMD EPYC).", "r²SCAN+rVV10 relaxations in our DFT code, with searches for lower electronic states, 7 runs (70 to 71 atoms): 152 to 237 s each on 16 vCPUs (AMD EPYC).", "a search for resting places and paths, by the learned potential PET-MAD-S 1.6 (71 atoms): 280 s on 8 vCPUs (Intel Xeon).", "r²SCAN+rVV10 climbing elastic band in our DFT code, with a search for lower electronic states at its top (71 atoms): 165 s on 16 vCPUs (AMD EPYC).", "single points in our DFT code, with searches for lower electronic states, by r²SCAN+rVV10, rev-vdW-DF2, RPBE, 4 runs (1 to 71 atoms): 58 to 356 s each on 16 vCPUs (AMD EPYC).", "HSE06+rVV10 single point in our DFT code, started from r²SCAN+rVV10's, with searches for lower electronic states, 4 runs (1 to 71 atoms): 13 to 43 s each on one H200.", "single points in our DFT code, with searches for lower electronic states, by r²SCAN+rVV10 (70 atoms): 160 s on 16 vCPUs (AMD EPYC).", "r²SCAN+rVV10 relaxation of the solid metal in our DFT code (1 atoms): 17 s on 8 vCPUs (AMD EPYC)."]}